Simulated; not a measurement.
{"formula": "Ca2AuN", "space_group": "R3m", "property": "band gap", "method": {"name": "HSE06, without phonons or spin–orbit coupling, but for the values that name the coupling", "program": "dft", "known_error": "In our tests on 27 semiconductors to which it gave under 1 eV, HSE06 missed the measured gap by 0.2 eV on average."}, "notes": ["HSE06's band edges were sought on its k-mesh, at points where the ground state's bands lie at or near their edges, and where its own levels pointed to a narrower gap. So a place that symmetry doesn't fix is usually taken from those bands, and is only rough.", "The change that spin–orbit coupling makes to the gap is from HSE06 made self-consistent with it.", "In our tests on 16 gaps under 4 eV, HSE06 with the coupling was 0.2 eV narrower than measured on average, and it can be 1 eV narrower in an ionic crystal.", "Coordinates of k are in the reciprocal axes of the conventional cell."], "values": {"band_gap_eV": 0.99, "gap_type": "indirect", "valence_top_at": "near k = (0.29, 0.31, 1.44)", "conduction_bottom_at": "zone-boundary point k = (0, 0.5, 1)", "least_direct_gap_eV": 1.16, "least_direct_gap_at": "zone-boundary point k = (0, 0.5, 1)", "band_gap_with_spin_orbit_eV": 0.88, "least_direct_gap_with_spin_orbit_eV": 1.02}, "structure": {"cell": {"a": 3.621, "c": 21.255}, "sites": [["Ca", "3a", 0, 0, 0], ["Ca", "3a", 0, 0, 0.2167], ["Au", "3a", 0, 0, 0.4414], ["N", "3a", 0, 0, 0.6074]], "relaxed_in": "r²SCAN", "starting_structure": "a calculated one from the Alexandria database"}, "ground_state": {"method": "r²SCAN", "program": "dft", "energy_above_hull_meV_per_atom": 24, "band_gap_eV": 0.91, "band_gap_with_spin_orbit_eV": 0.79, "magnetic_order": "none"}, "notes_on_the_results": {"notes": ["The remaining notes are on the crystal's structure and ground state.", "The crystal lies 24 meV per atom above another structure of this formula, a measured one (COD 1510065) in space group Cmcm."]}, "run_times": {"this_property": ["HSE06 single point with band energies, 2 runs (4 atoms): 9 s (49 k-points, bands at 4 k-points) and 23 s (256 k-points, bands at 2 k-points) on 16 vCPUs (AMD EPYC).", "HSE06+SOC single point with band energies (4 atoms, 49 k-points, bands at 4 k-points): 42 s on 16 vCPUs (AMD EPYC).", "Together these used 20 vCPU-minutes."]}}